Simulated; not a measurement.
{"series": "Capture at the levels of C_O–v_O in α-Al₂O₃", "what_changes": "the charge", "about": "These values are gathered from the members' own records, and the series may have further members that aren't given here. A pair of members is compared in the methods that have both. The methods disagree on it if two put it in opposite orders, each by more than any stated margin, and it's otherwise too close to tell if one is within that margin. Signs are counted likewise. A percentage is null where the mean size is within the margin. Agreement between methods doesn't show that they're right.", "quantities": [{"quantity": "the level above the valence band, in eV", "methods_and_checks": ["DFT, in supercells of 120 to 224 sites, with the screened hybrid HSE06, r²SCAN with 1/ε∞ of exact exchange (DD-r²SCAN), the middle-range hybrid HISS and plain r²SCAN. Each has its own band edges and its own curves, along the line between the two charges' minima. A small v is a vacancy. HSE06's levels passed their lab check, missing 55 measured ones, mostly in Si, Ge and GaN, by 0.13 eV on average (10% of the gap), while HISS's and r²SCAN's failed it. HSE06's differences within a host missed by 0.14 eV, nearly their own mean size, its only three in oxides were about 0.4 eV too shallow, and no gate oxide or silicon nitride was checked."], "members": [{"member": "(+3/+2)", "note": "+3 is never the stable charge. Its own record has further notes. In C_O–v_O(+3), C has left its site. In C_O–v_O(+2), C has left its site.", "HSE06": 2.16, "DD-r²SCAN": 3.33, "HISS": 2.85, "r²SCAN": 1.42}, {"member": "(+1/0)", "note": "Its own record has further notes.", "HSE06": 3.98, "DD-r²SCAN": 5.21, "HISS": 4.74, "r²SCAN": 3.28}, {"member": "(0/-1)", "note": "Its own record has further notes.", "HSE06": 4.98, "DD-r²SCAN": 6.06, "HISS": 5.69, "r²SCAN": 4.12}], "agreement": {"margin": 0.03, "all methods": {"on_each_member's_sign": {"disagree": 0}, "on_each_pair's_order": {"disagree": 0}}, "DD-r²SCAN against HSE06": {"on_each_member's_sign": {"disagree": 0}, "on_each_pair's_order": {"disagree": 0}, "mean_difference": 1.16, "mean_absolute_difference_as_percent_of_the_mean_size": 31.3, "mean_absolute_difference_in_changes_between_members_as_percent_of_their_mean_size": 5.3}, "HISS against HSE06": {"on_each_member's_sign": {"disagree": 0}, "on_each_pair's_order": {"disagree": 0}, "mean_difference": 0.72, "mean_absolute_difference_as_percent_of_the_mean_size": 19.4, "mean_absolute_difference_in_changes_between_members_as_percent_of_their_mean_size": 2.5}, "r²SCAN against HSE06": {"on_each_member's_sign": {"disagree": 0}, "on_each_pair's_order": {"disagree": 0}, "mean_difference": -0.767, "mean_absolute_difference_as_percent_of_the_mean_size": 20.7, "mean_absolute_difference_in_changes_between_members_as_percent_of_their_mean_size": 5.7}}}, {"quantity": "the mean of the two charges' relaxation energies, in eV", "methods_and_checks": ["DFT, in supercells of 120 to 224 sites, with the screened hybrid HSE06, r²SCAN with 1/ε∞ of exact exchange (DD-r²SCAN), the middle-range hybrid HISS and plain r²SCAN. Each has its own band edges and its own curves, along the line between the two charges' minima. A small v is a vacancy. These missed their lab check: 20 in HSE06, mostly in GaN, were too large by 0.17 eV on average (53% of their mean), as an offset and not a factor, though changes within a host were good to 28%."], "members": [{"member": "(+3/+2)", "note": "+3 is never the stable charge. Its own record has further notes. In C_O–v_O(+3), C has left its site. In C_O–v_O(+2), C has left its site.", "DD-r²SCAN": 1.68, "HISS": 1.67, "r²SCAN": 1.53}, {"member": "(+1/0)", "note": "Its own record has further notes.", "HSE06": 1.26, "DD-r²SCAN": 1.33, "HISS": 1.34, "r²SCAN": 1.24}, {"member": "(0/-1)", "note": "Its own record has further notes.", "HSE06": 1.4, "DD-r²SCAN": 1.48, "HISS": 1.5, "r²SCAN": 1.36}]}, {"quantity": "the classical barrier to capturing an electron, in eV, where the level is in the gap and the curves give one under 2.5", "methods_and_checks": ["DFT, in supercells of 120 to 224 sites, with the screened hybrid HSE06, r²SCAN with 1/ε∞ of exact exchange (DD-r²SCAN), the middle-range hybrid HISS and plain r²SCAN. Each has its own band edges and its own curves, along the line between the two charges' minima. A small v is a vacancy. These missed their lab check: half of 16 in HSE06 were 0.12 to 2.3 eV where the measured activation energy is under 0.09, so a high one doesn't show that the real capture is slow."], "members": [{"member": "(+3/+2)", "note": "+3 is never the stable charge. Its own record has further notes. In C_O–v_O(+3), C has left its site. In C_O–v_O(+2), C has left its site. HSE06's is over 2.5."}, {"member": "(+1/0)", "note": "Its own record has further notes."}, {"member": "(0/-1)", "note": "Its own record has further notes."}]}, {"quantity": "the classical barrier to capturing a hole, in eV, where the level is in the gap and the curves give one under 2.5", "methods_and_checks": ["DFT, in supercells of 120 to 224 sites, with the screened hybrid HSE06, r²SCAN with 1/ε∞ of exact exchange (DD-r²SCAN), the middle-range hybrid HISS and plain r²SCAN. Each has its own band edges and its own curves, along the line between the two charges' minima. A small v is a vacancy. These missed their lab check: half of 16 in HSE06 were 0.12 to 2.3 eV where the measured activation energy is under 0.09, so a high one doesn't show that the real capture is slow."], "members": [{"member": "(+3/+2)", "note": "+3 is never the stable charge. Its own record has further notes. In C_O–v_O(+3), C has left its site. In C_O–v_O(+2), C has left its site.", "HSE06": 0.08, "r²SCAN": 0.0}, {"member": "(+1/0)", "note": "Its own record has further notes."}, {"member": "(0/-1)", "note": "Its own record has further notes. HSE06's and r²SCAN's rest on an extended curve."}]}]}